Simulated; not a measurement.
{"formula": "SmFeSb3", "space_group": "Pbcm", "property": "electric field gradients and quadrupole couplings", "method": {"name": "r²SCAN", "program": "our DFT code", "known_error": "In our tests on 74 crystals, none a known magnet or with a U, 83 quadrupole couplings lay typically 10% from the measured ones, but small ones can be far off, and in four salts with nearly degenerate d orbitals Fe's Mössbauer splittings were mostly 1.6 to 3 times too large."}, "notes": ["The gradients are for atoms at rest. Vzz is the tensor's principal value of largest size. A coupling is the size of eQVzz/h, for the isotope's tabulated quadrupole moment Q (Stone, IAEA, INDC(NDS)-0833, 2021). A site's number counts its element's sites in the structure's order.", "Spin–orbit coupling is left out, which can move the gradients at and beside Sb. In our tests it moved some heavy elements' by next to nothing, and Bi's in Bi₂Se₃ by over half.", "The gradients are those of the magnetic state, whose order, uneven filling of the orbitals or slight distortion can give a site a gradient or an asymmetry that the structure's symmetry forbids. Where it makes a site's atoms differ, the largest is given. An NQR line leaves out the hyperfine field of that order, which would split it.", "In our tests on five metals of lanthanides with 4f in the core, each relaxed in both codes, our DFT code's and VASP's gradients at atoms other than the lanthanide and Pt differed by up to a quarter, and small ones and their asymmetries by more.", "Any hyperfine field from the 4f moments of Sm is left out.", "The remaining notes are on the crystal's structure and ground state.", "Sm is calculated as trivalent, with its 4f electrons held in the core, so their moment and levels are left out. Its PAW file is pslibrary's, regenerated with an added f projector that was set by agreement with VASP.", "r²SCAN puts the magnetic metals Cr, Fe and Co too low in energy beside many of their compounds, so one that has been made can seem unstable, most of all where that element is among its competing phases.", "r²SCAN can give a metal moments that are too large, or that the real one lacks, and can choose the wrong order."], "caution": "Some of these results are doubtful; see the notes after them.", "structure": {"cell": {"a": 12.828, "b": 6.256, "c": 12.137}, "sites": [["Sm", "4c", 0.1971, 0.25, 0], ["Sm", "4d", 0.1901, 0.7179, 0.25], ["Fe", "8e", 0.4003, 0.5479, 0.6453], ["Sb", "4c", 0.4691, 0.25, 0], ["Sb", "4c", 0.7256, 0.25, 0], ["Sb", "4d", 0.2742, 0.2246, 0.25], ["Sb", "4d", 0.4346, 0.5884, 0.25], ["Sb", "8e", 0.003, 0.5148, 0.6233]], "relaxed_in": "r²SCAN", "starting_structure": "a measured one from the Crystallography Open Database"}, "values": {"sites": {"Sm1": {"Vzz_1e21_V_per_m2": null}, "Sm2": {"Vzz_1e21_V_per_m2": null}, "Fe": {"Vzz_1e21_V_per_m2": -3.75, "asymmetry": 0.34}, "Sb1": {"Vzz_1e21_V_per_m2": 5.79, "asymmetry": 0.15, "Vzz_axis": "at 60° to its shortest bond (to Fe)", "isotope": "121Sb", "quadrupole_coupling_size_MHz": 76.0, "highest_NQR_line_MHz": 22.7}, "Sb2": {"Vzz_1e21_V_per_m2": 17.0, "asymmetry": 0.42, "Vzz_axis": "along a", "isotope": "121Sb", "quadrupole_coupling_size_MHz": 224, "highest_NQR_line_MHz": 64.9}, "Sb3": {"Vzz_1e21_V_per_m2": 23.3, "asymmetry": 0.35, "Vzz_axis": "at 89° to its shortest bond (to Fe)", "isotope": "121Sb", "quadrupole_coupling_size_MHz": 306, "highest_NQR_line_MHz": 89.8}, "Sb4": {"Vzz_1e21_V_per_m2": -17.2, "asymmetry": 0.46, "Vzz_axis": "at 35° to its shortest bond (to Fe)", "isotope": "121Sb", "quadrupole_coupling_size_MHz": 226, "highest_NQR_line_MHz": 65.3}, "Sb5": {"Vzz_1e21_V_per_m2": -35.2, "asymmetry": 0.06, "Vzz_axis": "along a", "isotope": "121Sb", "quadrupole_coupling_size_MHz": 462, "highest_NQR_line_MHz": 139}}}, "ground_state": {"method": "r²SCAN", "program": "our DFT code", "energy_above_hull_meV_per_atom": 54, "magnetic_order_without_4f_moments": "antiferromagnetic"}, "notes_on_the_results": {"notes": ["In 10²¹ V/m², Vzz comes out as −3.09 (asymmetry 0.25) at Sm1 and −6.44 (asymmetry 0.99) at Sm2. That isn't given as a value, since the 4f electrons are frozen as a round shell, which leaves out their own gradient.", "By Löwdin's projections, Sb3's p orbital along the axis of Vzz holds 1.10 electrons, and the two across it 1.32 each on average; Sb4's p orbital along the axis of Vzz holds 1.26 electrons, and the two across it 1.09 each on average; Sb5's p orbital along the axis of Vzz holds 1.38 electrons, and the two across it 1.01 each on average. These counts move charge from anions to cations, so they compare only between sites with like neighbours, and to about 0.03 electron. In our tests such counts followed large changes of a gradient, but not always those of about 10%.", "At Fe, a coarser mesh of k-points may change the gradient by up to a quarter, or by 0.04 × 10²¹ V/m² where it is small.", "Where the asymmetry is near 1, Vzz's sign and axis say little."]}, "run_times": {"this_property": ["Our DFT code, r²SCAN single point with electric field gradients (80 atoms, 48 k-points, spin-polarised): 8.2 min on 32 vCPUs (Intel Xeon).", "Our DFT code, r²SCAN single point with electric field gradients (80 atoms, 30 k-points, spin-polarised): 15 min on 16 vCPUs (AMD EPYC).", "Our DFT code, r²SCAN single point (80 atoms, 48 k-points, spin-polarised): 12 min on 32 vCPUs (Intel Xeon).", "Together these used 15 vCPU-hours."]}}